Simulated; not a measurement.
{"formula": "Ta2Al", "space_group": "P4_2/mnm", "property": "a structure, formation energy and energy above competing phases from up to four learned potentials", "method": {"name": "a look by learned potentials, starting from the crystal as relaxed in r²SCAN", "program": "UPET 0.3.1; MACE 0.3.16; ASE 3.30", "run_in": "the learned potential PET-MAD", "as_run": ["Learned potentials relaxed the crystal again, with its symmetry kept, so the structure and all values here come from their relaxations and not from DFT's. They give no moments and no gap. This is PET-MAD's structure."], "in_general": "Up to four learned potentials, and not DFT, relax the crystal, its elements and its likeliest competing phases: PET-MAD 1.6 and PET-OMATPES, which learned r²SCAN, and PET-OMat and MACE-MPA-0, which learned PBE. The first that suits it gives the values. None has dispersion or tells magnetic orders apart. For nine in ten dense, nonmagnetic crystals, volume was within 1% of r²SCAN's, and energy above competing phases within 25 meV per atom. ASE relaxes each structure, and our own scripts compare their energies. A gas is taken as a solid, with a fixed correction to r²SCAN's gas in the potentials that learned that functional."}, "notes": ["potential | learned from | space group | volume (Å³ per atom) | formation energy (eV per atom) | height above the lowest mixture (meV per atom)", "Fixed settings of the potentials' relaxations of a crystal and its competing phases, unless a run says otherwise: BFGS moves the atoms and the cell together, in steps of up to 0.15 Å, until the forces are under 0.003 eV/Å or ten energies in a row lie within 0.04 meV per atom. It stops after 300 steps, or fewer in a cell of over 20 atoms, and has then settled only if its energy moved by under 2 meV per atom in the last fifth of those steps."], "structure": {"cell": {"a": 9.904, "c": 5.188}, "sites": [["Ta", "4f", 0.3979, 0.3979, 0], ["Ta", "8i", 0.1291, 0.4644, 0], ["Ta", "8j", 0.1814, 0.1814, 0.2518], ["Al", "2a", 0, 0, 0], ["Al", "8i", 0.0664, 0.7377, 0]], "relaxed_in": "r²SCAN", "starting_structure": "a calculated one from the Materials Project"}, "values": {"volume_in_a_learned_potential_at_its_own_relaxed_structure_in_Å³_per_atom": 16.95, "formation_energy_in_a_learned_potential_at_its_own_relaxed_structures_in_eV_per_atom": -0.299, "energy_above_competing_phases_in_a_learned_potential_at_its_own_relaxed_structures_in_meV_per_atom": -29}, "notes_on_the_results": {"notes": ["Learned potentials relaxed the crystal again, with its symmetry kept, so the structure and all values here come from their relaxations and not from DFT's. They give no moments and no gap. This is PET-MAD's structure.", "Relaxed Ta₂Al: space group P4_2/mnm, 30 atoms in the primitive cell, 16.95 Å³ per atom, 12.70 g/cm³", "{\"group\": \"P4_2/mnm\", \"cell\": {\"a\": 9.882, \"c\": 5.208}, \"sites\": [[\"Ta\", \"4f\", 0.3978, 0.3978, 0], [\"Ta\", \"8i\", 0.1299, 0.4645, 0], [\"Ta\", \"8j\", 0.1817, 0.1817, 0.2518], [\"Al\", \"2a\", 0, 0, 0], [\"Al\", \"8i\", 0.066, 0.7376, 0]]}", "Neighbours: Ta1 has 9 Ta at 2.73 to 3.29 Å and 6 Al (2 at 2.97 and 4 at 3.07 Å). Ta2 has 10 Ta (2 at 2.66 to 2.73 and 8 at 3.12 to 3.21 Å) and 4 Al (1 at 2.77, 1 at 2.78 and 2 at 2.83 Å). Ta3 has 9 Ta (2 at 2.59 to 2.62 and 7 at 3.12 to 3.29 Å) and 5 Al (3 at 2.86 and 2 at 2.89 Å). Al1 has 4 Al at 2.67 Å and 8 Ta (4 at 2.86 and 4 at 2.97 Å) [icosahedron]. Al2 has 2 Al at 2.67 and 2.75 Å and 10 Ta at 2.77 to 3.07 Å [icosahedron].", "PET-MAD | r²SCAN | P4_2/mnm | 16.95 | −0.299 | −29", "PET-OMATPES | r²SCAN | P4_2/mnm | 16.98 | −0.288 | −33", "PET-OMat | PBE | P4_2/mnm | 17.22 | −0.240 | −31", "MACE-MPA-0 | PBE | P4_2/mnm | 17.17 | −0.247 | −3", "Each potential's energies are on its own scale. It relaxed the elements too, and the listed phases that were likeliest to compete: 8 compounds of other formulas. In PET-MAD the energy above these competing phases is −29 meV per atom, which is the height above the mixture.", "In PET-MAD, PET-OMATPES and PET-OMat, the lowest mixture is 50% Ta₁₁Al₄ (from the Materials Project, space group P2/m) and 50% Ta₃Al₂ (structure by analogy, space group P4_132), by atoms. In MACE-MPA-0, it is 56% Ta₃Al₂ (structure by analogy, space group P4_132) and 44% Ta₃Al (structure by analogy, space group Pm-3n), by atoms.", "Relaxing the crystal took 8 steps in PET-MAD, 9 steps in PET-OMATPES (from PET-MAD's result), 9 steps in PET-OMat and 9 steps in MACE-MPA-0."]}, "run_times": {"this_calculation": ["The learned potentials MACE-MPA-0, PET-MAD, PET-OMat and PET-OMATPES, relaxation in each, 13 runs: from 11 s (1 atom) to 54 s (30 atoms) on 4 vCPUs, summing to 8.0 min."]}}